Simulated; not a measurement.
{"formula": "Ag2SiTe3", "space_group": "Cmc2_1", "property": "Seebeck coefficient against doping and temperature", "of": {"carriers": "electrons"}, "method": {"name": "Boltzmann equation at a constant relaxation time, on HSE06's bands with spin–orbit coupling, as our own script fitted them to its levels and r²SCAN's", "program": "The DFT code and BoltzTraP2 26.3.1", "known_error": "In our tests on 16 doped crystals with gaps under 1 eV in r²SCAN, it missed 66 measured coefficients by 20 μV/K in the median, and nine in ten by under 70."}, "notes": ["BoltzTraP2 interpolated the bands from 217 k-points that symmetry leaves distinct, and misses further points near the edges by about 2 meV.", "Each mass is that of one parabolic band with as many electrons and the same conductivity or Seebeck coefficient.", "The values without an axis are for grains of all orientations side by side.", "While one sign of carrier conducts, the coefficient depends on how the relaxation time changes with energy, and not on its length. The second set of values has scattering in proportion to the density of states, which in doped crystals missed measurements by more, nearly always falling short, and sometimes had the wrong sign.", "The highest power factor is sought among the dopings of 10¹⁷ to 10²¹ per cm³ that give the coefficient the carriers' own sign, and leave the Fermi level within 0.5 eV of the gap.", "Doping only moves the Fermi level in the static crystal's bands, which is crude at 10²¹ per cm³. Phonon drag and polarons are left out, and whether the crystal can be so doped or so heated isn't calculated.", "The remaining notes are on the crystal's structure and ground state.", "r²SCAN+rVV10 puts Cu's and Ag's filled d levels too high, so such a compound's gap is typically 0.6 to 1.1 eV too narrow, and can close."], "caution": "Some of these results are doubtful; see the notes after them.", "values": {"net_doping_per_cm3": [1e+18, 1e+19, 1e+20, 1e+21], "seebeck_coefficient_microvolt_per_K": {"300 K": [-377, -230, -138, -44], "600 K": [-590, -397, -226, -84], "900 K": [-657, -475, -284, -115]}, "seebeck_coefficient_with_scattering_by_density_of_states_microvolt_per_K": {"300 K": [-232, -54, 22, 18], "600 K": [-400, -206, -42, 11], "900 K": [-494, -305, -120, -7]}, "seebeck_coefficient_by_axis_microvolt_per_K": {"a": {"300 K": [-389, -242, -144, -42], "600 K": [-596, -402, -227, -77], "900 K": [-660, -471, -279, -102]}, "b": {"300 K": [-400, -249, -141, -45], "600 K": [-598, -404, -228, -79], "900 K": [-652, -472, -280, -104]}, "c": {"300 K": [-361, -214, -132, -45], "600 K": [-582, -390, -224, -92], "900 K": [-658, -478, -290, -129]}}, "conductivity_over_relaxation_time_1e18_per_ohm_m_s": {"300 K": [0.11, 0.86, 5.5, 31], "600 K": [0.05, 0.48, 4.2, 25], "900 K": [0.032, 0.32, 3.0, 20]}, "conductivity_over_relaxation_time_by_axis_1e18_per_ohm_m_s": {"a": {"300 K": [0.087, 0.72, 5.0, 28], "600 K": [0.044, 0.43, 3.8, 23], "900 K": [0.029, 0.28, 2.6, 18]}, "b": {"300 K": [0.069, 0.59, 4.3, 24], "600 K": [0.036, 0.36, 3.1, 19], "900 K": [0.024, 0.24, 2.2, 15]}, "c": {"300 K": [0.16, 1.3, 7.4, 40], "600 K": [0.069, 0.66, 5.5, 33], "900 K": [0.044, 0.43, 4.0, 28]}}, "undoped_seebeck_coefficient_microvolt_per_K": {"600 K": -65, "900 K": 23}, "undoped_seebeck_coefficient_with_scattering_by_density_of_states_microvolt_per_K": {"600 K": -356, "900 K": -101}, "undoped_seebeck_coefficient_by_axis_microvolt_per_K": {"a": {"600 K": -476, "900 K": -220}, "b": {"600 K": -17, "900 K": 111}, "c": {"600 K": 83, "900 K": 86}}, "undoped_conductivity_over_relaxation_time_1e18_per_ohm_m_s": {"600 K": 7.1e-05, "900 K": 0.0058}, "undoped_conductivity_over_relaxation_time_by_axis_1e18_per_ohm_m_s": {"a": {"600 K": 4.7e-05, "900 K": 0.004}, "b": {"600 K": 5.4e-05, "900 K": 0.0048}, "c": {"600 K": 0.00011, "900 K": 0.0088}}, "undoped_carriers_of_each_sign_per_cm3": {"600 K": 740000000000000.0, "900 K": 8.8e+16}, "fermi_level_above_the_conduction_band_bottom_eV": {"300 K": [-0.03, 0.03, 0.12, 0.26], "600 K": [-0.19, -0.07, 0.06, 0.23], "900 K": [-0.38, -0.2, -0.02, 0.2]}, "conductivity_mass_in_electron_masses": {"300 K": [0.26, 0.33, 0.51, 0.92], "600 K": [0.57, 0.58, 0.68, 1.1], "900 K": [0.89, 0.89, 0.96, 1.4]}, "seebeck_mass_in_electron_masses": {"300 K": [0.4, 0.57, 1.2, 1.5], "600 K": [1.1, 1.1, 1.3, 1.5], "900 K": [1.3, 1.3, 1.4, 1.4]}, "highest_power_factor_over_relaxation_time_1e10_W_per_m_K2_s": {"300 K": 11, "600 K": 25, "900 K": 32}, "doping_at_that_power_factor_per_cm3": {"300 K": 2e+20, "600 K": 3e+20, "900 K": 4e+20}, "seebeck_coefficient_at_that_power_factor_microvolt_per_K": {"300 K": -107, "600 K": -154, "900 K": -177}, "gap_of_these_bands_eV": 1.12}, "structure": {"cell": {"a": 13.09, "b": 7.636, "c": 7.179}, "sites": [["Ag", "8b", 0.159, 0.1581, 0], ["Si", "4a", 0, 0.3399, 0.472], ["Te", "4a", 0, 0.3473, 0.8393], ["Te", "8b", 0.1593, 0.186, 0.3817]], "relaxed_in": "r²SCAN+rVV10", "starting_structure": "a calculated one from the Alexandria database"}, "ground_state": {"method": "r²SCAN+rVV10", "program": "dft", "energy_above_hull_meV_per_atom": 22, "magnetic_order": "none"}, "notes_on_the_results": {"notes": ["The bands are r²SCAN's, corrected by a fit to HSE06's own levels at 38 k-points. Near the edges the fit misses a point that is left out of it by about 5 meV, on average.", "The bands have a gap of 1.12 eV, against a gap of 0.76 eV in r²SCAN with spin–orbit coupling.", "Within 0.3 eV of their bottom, the conduction bands have minima at Γ (one valley), at a point near k = (0.98, 0.32, 0.27) (4 valleys, in one spin–orbit branch, 0.07 eV higher), at a point near k = (0, 0.67, 0.27) (4 valleys, in one spin–orbit branch, 0.11 eV higher) and at the zone-boundary point k = (0, 0, 0.5) (one valley, shared by 2 bands, 0.29 eV higher). Here k is in the reciprocal axes of the conventional cell. Valleys with a barrier of under 15 meV between them count as one. Where the coupling parts the spins, a valley that is named for a point may lie beside it.", "The undoped crystal's own electrons and holes change the coefficient by 10 μV/K or more up to 10¹⁸ per cm³ at 900 K, and the second set's often at heavier doping and lower temperature too. Those values hang on the gap, and on giving electrons and holes the same relaxation time.", "The undoped values hang on the gap, and the coefficient above all on the assumption that electrons and holes have the same relaxation time. At 900 K the two sets disagree even in its sign, so the bands alone don't settle it. At 600 and 900 K they hold only for a perfect crystal, since a real one's defects can outnumber so few carriers. At 600 K the coefficient can be tens of μV/K off, since the sums count no state over 18 kT from the Fermi level. At 300 K the gap is too wide for the sums to give them.", "The remaining notes are on the crystal's structure and ground state.", "Another structure of this formula, one built by analogy with a form of Ag₂SiS₃, in space group P2_1/c, lies 7 meV per atom below the crystal."]}, "run_times": {"this_property": ["r²SCAN single point, 2 runs (12 atoms): 13 s (36 k-points) and 26 s (120 k-points) on 4 vCPUs (AMD EPYC).", "r²SCAN single point with band energies (12 atoms, 72 k-points, bands at 76 k-points): 19 s on 16 vCPUs (AMD EPYC).", "r²SCAN single point with band energies, 2 runs (12 atoms, 72 k-points): 18 s (bands at 7 k-points) and 19 s (bands at 11 k-points) on 4 vCPUs (AMD EPYC).", "r²SCAN+SOC single point with band energies, 8 runs (12 atoms, 60 k-points): from 26 s (bands at 8 k-points) to 84 s (bands at 76 k-points) on 16 vCPUs (AMD EPYC), summing to 6.5 min.", "Gaussian-process model of a hybrid's correction to the bands, 3 runs: 2 s each on 4 vCPUs (Intel Xeon), summing to 6 s.", "HSE06+SOC single point with band energies, 5 runs (12 atoms, 3×3×3 k-mesh, bands at 6 k-points, light settings): 2.1 to 2.4 min each on 32 vCPUs (AMD EPYC), summing to 11 min.", "BoltzTraP2, band interpolation and Boltzmann transport (12 atoms, 14 bands, 217 irreducible k-points): 9 s on 4 vCPUs (Intel Xeon).", "BoltzTraP2, band interpolation and search for valleys (12 atoms, 14 bands, 217 irreducible k-points): 7 s on 4 vCPUs (Intel Xeon).", "Together these used 8.0 vCPU-hours."]}}